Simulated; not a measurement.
{"series": "The hops that limit the travel of guests between the sites in wurtzite ZnO, at the charge 0", "what_changes": "the guest", "about": "These values are gathered from the members' own records, and the series may have further members that aren't given here. A pair of members is compared in the methods that have both. The methods disagree on it if two put it in opposite orders, each by more than any stated margin, and it's otherwise too close to tell if one is within that margin. Signs are counted likewise. A percentage is null where the mean size is within the margin. Agreement between methods doesn't show that they're right.", "quantities": [{"quantity": "the migration volume, in Å³", "methods_and_checks": ["Plane-wave PAW DFT, from supercells' stresses, with each method on its own lattice. This kind missed its check against measurements. The main methods missed five measured migration volumes, all small, by 93% of their mean size on average. Only one was in a host with a gap, germanium, where r²SCAN has the right sign but over twice the size. No saddle's anisotropy was checked. A migration volume can depend on the supercell's size, mostly in oxides and Ge. In r²SCAN a larger supercell changed 13 of 77 migration volumes by over 10% and 0.5 Å³, with a median of 19% among those. Ten of them were among the 32 in oxides, and two among the five in Ge."], "members": [{"member": "an interstitial He"}, {"member": "an interstitial Pd", "r²SCAN": 0.4}, {"member": "an interstitial Pt", "PBEsol": 0.0}, {"member": "an interstitial S"}]}]}